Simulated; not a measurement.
{"formula": "KSiH3", "space_group": "Pnma", "property": "lattice thermal conductivity", "of": {"temperature_K": 300}, "method": {"name": "the phonons' Boltzmann equation with three-phonon, four-phonon and isotope scattering, and wave-like tunnelling between branches, on forces from r²SCAN", "program": "The DFT code, phono3py 4.13 and FourPhonon 1.3, with our own scripts for the force constants", "known_error": "In our tests near 300 K, some in PBEsol, crystals that were too anharmonic for this method or had imaginary modes came out at 0.3 to 4 times the measured value."}, "notes": ["Wavevectors q are in the reciprocal axes of the conventional cell.", "The remaining notes are on the crystal's structure and ground state.", "The gap in r²SCAN is typically 20 to 30% too narrow, by our tests."], "caution": "Some of these results are doubtful; see the notes after them.", "values": {"conductivity_W_per_m_K": null}, "structure": {"cell": {"a": 8.761, "b": 5.343, "c": 6.832}, "sites": [["K", "4c", 0.188, 0.25, 0.1529], ["Si", "4c", 0.0463, 0.25, 0.6533], ["H", "4c", 0.3745, 0.25, 0.8051], ["H", "8d", 0.0794, 0.0408, 0.8033]], "relaxed_in": "r²SCAN", "starting_structure": "a measured one from the Crystallography Open Database"}, "ground_state": {"method": "r²SCAN", "program": "dft", "energy_above_hull_meV_per_atom": 40, "magnetic_order": "none"}, "notes_on_the_results": {"notes": ["The conductivity isn't settled, since the calculation gives its phonons a mean width of 8.4% of their frequencies, which is too wide for the method, whose limit is 8%. That width may be the method's error, since the crystal has stiff bonds, with phonons up to 2001 cm⁻¹, and where such bonds swing, as in a molecular ion, this method can overstate four-phonon scattering. Without four-phonon scattering, whose calculated rates are unsure once they are so high, the mean width would be 2.2%. The fitted force constants give no imaginary phonon.", "The solution itself came to 1.49 W/(m K), as a mean over directions. That and the figures below may be far off, and count as no values. In our tests, crystals that were too anharmonic mostly came out at 0.4 to 0.9 times their measured conductivities, but CuI at 4 times. The force constants were fitted to the forces in 70 randomly displaced supercells, with Born charges found by perturbation theory with r²SCAN.", "By direction, the solution came to 1.59 W/(m K) along a, 1.51 along b and 1.36 along c.", "The heat capacity is 1.49 MJ/(m³ K). In displacements as large as classical thermal motion's, the cubic forces are 23% of the harmonic ones. The strongest bonds set that figure, which says little of a loosely held atom. Over all the modes, most of which carry little heat, the phonons' widths are on average 8.4% of their frequencies, and would be 2.2% without four-phonon scattering. Four-phonon collisions make 19% of the scattering of those that carry the heat.", "Half of the heat is carried by phonons below 53 cm⁻¹, and nine tenths below 105, in a spectrum that reaches 2001 and whose widest gap runs from 1010 to 1865. Half is carried by free paths of over 7.4 nm, in modes that hold 2.4% of the heat capacity. Half is carried by phonons that are faster than 2.2 km/s, and half by those that live longer than 3.3 ps. These medians follow whichever modes still carry the heat, so more scattering can raise them.", "By frequency, in steps of 20 cm⁻¹ from zero, the shares of the heat are 7, 24, 26, 18, 12, 8 and 3%, with 3% above 140. By branch, counted from the lowest at each wavevector, the first 6 carry 24, 20, 22, 5, 4 and 2%, and the other 54 together 22%.", "These are the 8 modes with the largest shares of the heat on this mesh of 315 wavevectors, each with its number of equivalent wavevectors, its frequency, speed and lifetime, and their joint share: branch 3 at q = (1/5, 0, 0), ×2, 33 cm⁻¹, 4.2 km/s, 13 ps, 3.2%; branch 3 at q = (0, 1/9, 1/7), ×4, 40 cm⁻¹, 3.9 km/s, 9.0 ps, 2.9%; branch 2 at q = (0, 0, 1/7), ×2, 17 cm⁻¹, 2.4 km/s, 41 ps, 2.8%; branch 1 at q = (0, 1/9, 0), ×2, 18 cm⁻¹, 2.5 km/s, 30 ps, 2.3%; branch 3 at q = (0, 0, 1/7), ×2, 30 cm⁻¹, 4.2 km/s, 10 ps, 2.1%; branch 1 at q = (1/5, 1/9, 0), ×4, 24 cm⁻¹, 2.2 km/s, 19 ps, 2.1%; branch 3 at q = (0, 1/9, 0), ×2, 26 cm⁻¹, 3.7 km/s, 12 ps, 1.9%; branch 3 at q = (1/5, 1/9, 1/7), ×8, 52 cm⁻¹, 3.8 km/s, 3.2 ps, 1.8%. The modes nearest Γ also stand for the longer waves that the mesh misses, so their shares, and those of the lowest frequencies, depend on the mesh. The four-phonon rates are sampled at random, so the lifetime and share of a mode that is scattered mostly that way can be far off.", "It would be 29% higher without four-phonon scattering, the same with one isotope of each element, and 1% lower by relaxation times, which treat every collision as resisting the flow. Tunnelling between modes gives 19% of it, or 0.28 W/(m K), which is left out of the shares of the heat above. Our own correction for the longest sound waves, which phono3py's mesh samples poorly, gives 10% of the conductivity. In grains of 100 nm, whose walls scatter every phonon, it is 1.32 W/(m K), or 89% as much. That includes 0.28 W/(m K) of tunnelling, which was calculated again with the walls' scattering added to the modes' widths. Of the heat in those grains, tunnelling aside, half is carried below 59 cm⁻¹ and nine tenths below 107, and the lowest three branches carry 63%. With tunnelling, the conductivity within such a grain is 1.43 W/(m K) along a, 1.35 along b and 1.18 along c. Tunnelling isn't calculated again for the mean values without four-phonon scattering and with one isotope of each element, but is held at 0.28 W/(m K).", "By the fitted force constants, the lowest optical mode at Γ is 75 cm⁻¹, moving the atoms mostly along a, with 80% of its kinetic energy on K and 17% on Si; and the lowest mode of the waves that double the cell, at q = (1/2, 0, 0), is 44 cm⁻¹, moving the atoms mostly along c, with 59% of its kinetic energy on K and 37% on Si. A mode can be low because its atoms are heavy, so these shares needn't show which atom is held most loosely.", "At 300 K its phonons are strongly damped. Heat then also shifts their frequencies, which is left out, and can change the value by a third or more. The widths and the four-phonon share may be too high, and the conductivity too low, since the crystal has stiff bonds, with phonons up to 2001 cm⁻¹, and where such bonds swing, as in a molecular ion, this method can overstate four-phonon scattering. Hydrogen's zero-point motion is large, and its effect on the force constants is left out. In our test, r²SCAN gave LiH 1.5 times its measured conductivity, and NaH 3 times a pressed pellet's.", "A separate calculation of its harmonic spectrum, by frozen waves, found no imaginary mode at its own wavevectors."]}, "run_times": {"this_property": ["Drawing of randomly displaced supercells: 2 s on 4 vCPUs (Intel Xeon).", "r²SCAN single point, 74 runs: from 6 s (80 atoms, 4 k-points) to 16 s (100 atoms, 12 k-points) on 16 vCPUs, summing to 13 min.", "r²SCAN DFPT permittivity and Born charges with their ground state (20 atoms, 54 k-points, further k-points of its own for the field's response): 18 s on 16 vCPUs (AMD EPYC).", "phono3py and FourPhonon, phonon Boltzmann transport with three-phonon scattering and randomly sampled four-phonon processes, after a fit of force constants to given forces (20 atoms, 315 three-phonon q-points): 5.0 min on 16 vCPUs (AMD EPYC).", "Together these used 4.8 vCPU-hours."]}}